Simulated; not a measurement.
{"formula": "TlSbO3", "space_group": "R-3", "property": "effective masses", "method": {"name": "r²SCAN+rVV10 without spin–orbit coupling or phonons, as the bare bands' conductivity masses, averaged over each edge's carriers at 300 K", "program": "The DFT code and BoltzTraP2 26.3.1", "known_error": "In our tests against HSE06 with spin–orbit coupling, r²SCAN's mean masses were 8% off for the electrons of 12 semiconductors and 13% off for the holes of nine, which were mostly too light."}, "notes": ["A carrier's mass is the harmonic mean over directions.", "The distance to the next band is the least at one k-point, among the states within 0.1 eV of the edge.", "Spin–orbit coupling on its heavy atoms can change the masses markedly.", "Coordinates of k are in the reciprocal axes of the conventional cell.", "The remaining notes are on the crystal's structure and ground state.", "The gap in r²SCAN+rVV10 is typically 20 to 30% too narrow, by our tests."], "values": {"electron_mass_mₑ": 1.7, "electron_masses_by_direction_mₑ": {"in the ab plane": 2.4, "along c": 1.1}, "electron_density_of_states_mass_mₑ": 4.2, "effective_density_of_conduction_states_at_300_K_per_cm3": 2.1e+20, "conduction_bottom_at": "near k = (0.12, 0, 1.4)", "distance_to_the_next_conduction_band_eV": 1.48, "hole_mass_mₑ": 0.87, "hole_masses_by_direction_mₑ": {"in the ab plane": 0.99, "along c": 0.7}, "hole_density_of_states_mass_mₑ": 0.86, "effective_density_of_valence_states_at_300_K_per_cm3": 2e+19, "valence_top_at": "Γ", "distance_to_the_next_valence_band_eV": 1.67}, "structure": {"cell": {"a": 5.322, "c": 21.064}, "sites": [["Tl", "6c", 0, 0, 0.1248], ["Sb", "6c", 0, 0, 0.3335], ["O", "18f", -0.0001, 0.381, 0.0526]], "relaxed_in": "r²SCAN+rVV10", "starting_structure": "a calculated one from the Materials Project"}, "ground_state": {"method": "r²SCAN+rVV10", "program": "dft", "energy_above_hull_meV_per_atom": 0, "magnetic_order": "none"}, "run_times": {"this_property": ["r²SCAN+rVV10 single point with band energies, 2 runs (10 atoms, 81 k-points): 5 s (bands at 1 k-point) and 10 s (bands at 56 k-points) on 4 vCPUs (AMD EPYC).", "r²SCAN+rVV10 single point with band energies, 4 runs (10 atoms, 81 k-points): from 10 s to 16 s (both of those: bands at 320 k-points) on 16 vCPUs, summing to 52 s.", "BoltzTraP2, band interpolation and Boltzmann transport (10 atoms, 2 bands, 575 irreducible k-points): 5 s on 4 vCPUs (Intel Xeon).", "Together these used 15 vCPU-minutes."]}}